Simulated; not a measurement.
{"formula": "Ca3AuGe3", "space_group": "C2/m", "property": "Bader charges", "method": {"name": "r²SCAN, with Bader's analysis of the density", "program": "our DFT code", "known_error": "In our tests on over 100 crystals, our DFT code's and VASP's mean charges of an element differed by 0.01 e in the median, and by about 0.3 e at most, in perchlorates, where our DFT code's match a calculation with all the electrons."}, "notes": ["Sites are numbered by element in the order of the structure's list, and are given only where an element's atoms differ by 0.05 e or more.", "A Bader charge is not an oxidation state: in a salt it's usually smaller, and in an alloy it also counts how the atoms share the space.", "Our own script averages the atoms' charges, and gives any maximum of the density on a bond between two like atoms of a non-metal or metalloid to those atoms.", "Electrons between the atoms, as in an electride, count as an atom's unless the density has a maximum there.", "The values leave out spin–orbit coupling."], "structure": {"cell": {"a": 10.723, "b": 4.492, "c": 14.444, "beta": 110.87}, "sites": [["Ca", "4i", 0.0501, 0, 0.3831], ["Ca", "4i", 0.0995, 0, 0.9225], ["Ca", "4i", 0.2464, 0, 0.2273], ["Au", "4i", 0.2404, 0, 0.6153], ["Ge", "4i", 0.3759, 0, 0.4592], ["Ge", "4i", 0.3912, 0, 0.9253], ["Ge", "4i", 0.4631, 0, 0.7738]], "relaxed_in": "r²SCAN", "starting_structure": "a calculated one from the Alexandria database"}, "values": {"mean_charges_e": {"Ca": 1.38, "Au": -1.11, "Ge": -1.01}, "charges_of_unlike_sites_e": {"Ge1": -0.44, "Ge2": -1.31, "Ge3": -1.27}, "mean_basin_volumes_Å3": {"Ca": 14.6, "Au": 28.4, "Ge": 30.1}}, "ground_state": {"method": "r²SCAN", "program": "our DFT code", "energy_above_hull_meV_per_atom": 0, "magnetic_order": "none"}, "run_times": {"this_property": ["Our DFT code, r²SCAN single point with Bader charges (14 atoms, 288 k-points): 21 s on 16 vCPUs (AMD EPYC)."]}}